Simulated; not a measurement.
{"material": "amorphous SiO₂/largely crystalline HfO₂ with an oxide layer of 75% B and 25% Ti", "family": "dipole layers between amorphous silica and largely crystalline hafnia", "design": {"dopant": "B", "codopant": "Ti", "share": 25}, "added_cations_1e14_per_cm2": {"B": 5.44, "Ti": 1.81}, "method": "Learned potentials made this structure. NEP89 quenched the two films, and PET-MAD relaxed them, and then, with every mass set to 25 u, melted the middle of the stack at 5000 K, held it at 3200 K for 4.5 ps, cooled it to 1400 K in 9 ps and then to 100 K, and relaxed it. r²SCAN at 500 eV (PAW, Γ point, dipole correction) then relaxed it for up to 12 steps, towards 0.12 eV/Å. Atoms tagged 0 stayed where the potentials put them, and those tagged 2 moved as one body. The undoped stacks' and crystalline oxides' values were calculated beforehand in the DFT code, with the same PAW files. A threshold shift is the vacuum step of a blank, which is the same stack with a layer of HfO₂, less this stack's.", "check_against_measurements": "This method missed its check: for six elements, differences between mean shifts were 0.32 V off, where 0.25 was allowed and predicting no change gives 0.44. That supports a large change's direction, and not its size. The other quantities are unchecked. No measured shift was compared for B. Measured with Ti alone, in other stacks: about +0.25 V for 1 nm of its oxide (Maeng et al., Applied Physics Letters 96, 082905, 2010).", "limits": "There is no silicon channel, gate metal or fixed charge, and the layer was put at the interface by hand. The potentials have no explicit long-range electrostatics. PET-MAD's energies favour large dipoles more than r²SCAN's do, so it probably exaggerates differences between layers. The slab's free faces can set its gap. The melt's height is fixed by an assumed volume for each oxide, which the added thickness mostly repeats.", "note": "This is one small glass. Its step scatters from glass to glass by 0.6 to 1.2 V, depending on the layer, so only the mean of many is a prediction. A state's shares are as the DFT code divides it among the atoms, and another division would give other shares.", "zero_of_the_shifts": "The blank only adds HfO₂ to HfO₂, which should shift nothing, yet its vacuum step lies 0.26 ± 0.05 V from that of the stack with no layer, for an unknown cause. So the zero of these shifts is unsure by about that much, and those from the blank were mostly more negative than the measured ones. This layer's mean shift is negative from the blank and positive from the stack with no layer, so the calculation doesn't show which way it moves a threshold.", "threshold_shift_of_all_cells_V": {"mean": -0.088, "standard_error": 0.072, "cells": 128, "mean_from_the_stack_with_no_layer": 0.177}, "r2SCAN": {"vacuum_step_hafnia_less_silica_eV": 1.144, "slab_gap_eV": 2.029, "highest_filled_state_shares": {"Si": 0.0, "O": 0.96, "Hf": 0.04, "Ti": 0.0, "B": 0.0}, "lowest_empty_state_shares": {"Si": 0.01, "O": 0.22, "Hf": 0.01, "Ti": 0.75, "B": 0.01}, "threshold_shift_V": -2.391, "largest_force_left_eV_per_angstrom": 0.093, "dopants": {"B": {"effective_coordination_number": 2.97, "oxygen_bond_angstrom": 1.363, "share_of_its_oxygens_on_Si": 0.38, "share_of_its_oxygens_on_Hf": 0.38}, "Ti": {"effective_coordination_number": 3.88, "oxygen_bond_angstrom": 1.823, "share_of_its_oxygens_on_Si": 0.5, "share_of_its_oxygens_on_Hf": 0.25}}, "Si_O_Si_bridges": 41, "oxygens_on_one_Si": 13, "O_O_bonds": 0}, "structure_from_the_learned_potentials": {"cell_angstrom": [10.5, 10.5, 29.0], "elements": "Si O O O O O O Si O Si O O Si O Si Si O O O O O O O Si O Si Si Si O Si O O Si O Si O O O Si Si O O O O O O Si Si O O O O O O Si Si O O O O O Si Si O O O O Si O Si O Si Hf O O Hf O O Hf Hf Hf O O Hf O O Hf O O O O O O Hf Hf O O Hf O O O O O O O O Hf O O Hf O O Hf Hf O O Hf O O O O O O Hf O Hf O O O Hf O O O Hf Hf Hf Hf O O O O O Hf Hf O O O Ti B O B B O B O O O B O Ti O B O O O", "tags": "111010101010111010011001010101100011111010010110000111001101001101000001211112221112221121212212111211121112221221221211222121111212212121212222111111111111111111111", "positions_angstrom": [[4.113, 6.56, 11.906], [2.265, 1.625, 12.577], [6.798, 3.429, 12.845], [4.388, 4.452, 6.286], [2.389, 6.636, 11.486], [7.135, 4.186, 6.218], [0.608, 10.217, 14.084], [8.097, 5.47, 6.594], [2.687, 9.342, 11.938], [2.338, 1.19, 6.03], [6.585, 1.236, 10.034], [5.652, 2.505, 7.663], [5.865, 7.754, 9.784], [7.016, 6.658, 10.054], [5.307, 3.951, 12.781], [0.326, 8.301, 8.655], [6.491, 6.656, 14.624], [5.387, 7.601, 8.263], [7.51, 8.94, 7.196], [8.523, 10.038, 11.274], [0.5, 0.627, 10.935], [2.685, 3.723, 7.998], [7.8, 0.941, 7.787], [9.3, 4.14, 11.366], [9.202, 10.196, 5.641], [6.972, 10.435, 10.956], [0.176, 9.542, 5.972], [1.393, 5.262, 11.985], [9.549, 5.746, 5.893], [3.066, 2.57, 11.567], [0.034, 5.206, 11.115], [5.148, 8.707, 6.001], [6.307, 1.23, 8.435], [0.181, 9.492, 7.587], [1.812, 8.276, 11.15], [6.144, 0.11, 12.319], [9.561, 8.185, 9.713], [4.606, 7.576, 10.793], [7.344, 5.262, 9.305], [5.132, 10.328, 6.258], [4.919, 4.556, 14.244], [1.743, 5.409, 6.058], [5.978, 4.854, 8.499], [7.988, 4.343, 10.456], [0.517, 6.892, 7.865], [3.26, 2.069, 10.017], [3.632, 5.23, 17.201], [0.481, 6.482, 6.291], [0.49, 7.967, 5.505], [2.345, 2.781, 5.572], [3.814, 0.568, 5.712], [6.442, 9.195, 10.087], [1.686, 8.41, 9.563], [9.736, 2.595, 11.207], [2.765, 4.144, 6.428], [6.256, 7.944, 6.933], [4.917, 5.176, 11.733], [1.211, 5.547, 13.51], [8.501, 5.274, 8.169], [2.348, 4.045, 11.591], [6.557, 0.323, 5.595], [7.849, 10.387, 6.526], [4.959, 6.144, 14.641], [8.559, 7.685, 12.458], [1.267, 0.123, 5.4], [0.812, 2.524, 9.477], [5.297, 0.058, 7.883], [2.272, 2.344, 8.743], [1.971, 1.234, 7.613], [5.749, 4.013, 7.109], [7.004, 6.656, 6.314], [9.285, 8.584, 11.291], [9.906, 2.175, 23.164], [1.709, 0.388, 19.921], [7.294, 4.07, 19.938], [0.98, 5.702, 19.452], [9.199, 9.394, 18.841], [3.508, 3.924, 23.591], [2.066, 7.422, 22.069], [4.656, 5.672, 23.157], [0.882, 3.491, 16.61], [7.128, 9.379, 14.106], [4.748, 7.211, 18.974], [9.904, 5.674, 23.173], [5.906, 5.673, 21.572], [5.948, 0.422, 23.539], [2.495, 2.133, 19.396], [1.376, 9.219, 17.384], [8.756, 7.425, 23.6], [4.158, 6.97, 13.458], [8.76, 0.431, 23.599], [6.907, 0.259, 19.669], [8.757, 3.923, 23.595], [4.655, 9.17, 23.163], [2.897, 8.169, 18.456], [0.656, 9.167, 21.588], [4.307, 1.933, 18.815], [0.202, 9.148, 15.697], [0.027, 4.196, 18.418], [0.699, 3.926, 23.538], [7.229, 7.434, 19.867], [1.365, 1.831, 17.776], [9.23, 3.46, 16.41], [3.184, 9.171, 21.775], [9.215, 1.656, 18.75], [1.048, 7.488, 14.903], [6.162, 5.696, 19.367], [8.435, 2.175, 21.776], [0.7, 0.424, 23.538], [7.321, 7.424, 22.066], [0.213, 2.531, 14.956], [3.508, 7.422, 23.59], [9.907, 9.174, 23.175], [8.528, 3.602, 18.388], [8.434, 9.176, 21.788], [3.18, 5.673, 21.774], [8.447, 7.621, 18.094], [0.662, 2.173, 21.582], [4.976, 4.662, 17.965], [5.995, 0.666, 16.486], [0.654, 5.677, 21.586], [3.187, 2.171, 21.781], [5.949, 3.929, 23.538], [5.032, 2.557, 17.191], [3.508, 0.42, 23.594], [5.795, 9.08, 19.433], [10.143, 6.842, 18.632], [9.568, 0.069, 16.646], [2.17, 4.016, 19.954], [7.322, 0.425, 22.071], [1.952, 7.494, 19.984], [8.433, 5.675, 21.785], [5.948, 7.419, 23.534], [0.163, 0.182, 18.53], [7.319, 3.926, 22.066], [7.706, 0.44, 17.831], [4.655, 2.172, 23.17], [0.354, 8.549, 11.847], [5.909, 2.179, 21.587], [8.944, 7.939, 15.744], [0.698, 7.425, 23.547], [5.909, 9.168, 21.581], [2.07, 3.922, 22.065], [2.071, 0.421, 22.067], [4.085, 1.63, 15.68], [2.503, 6.09, 17.969], [0.949, 5.297, 15.807], [7.879, 7.792, 14.228], [1.06, 6.149, 14.785], [8.307, 2.57, 14.422], [9.42, 2.794, 15.223], [6.103, 10.144, 13.594], [8.944, 4.329, 12.941], [5.026, 0.673, 15.508], [4.154, 6.266, 16.026], [4.508, 2.694, 12.238], [3.031, 3.786, 16.785], [8.016, 3.442, 13.441], [7.02, 2.517, 17.621], [1.355, 0.085, 12.507], [4.045, 9.683, 18.793], [0.181, 1.884, 10.509], [7.634, 5.683, 17.954], [5.028, 10.426, 14.357], [6.893, 8.979, 17.703]]}, "structure_after_r2SCAN": {"cell_angstrom": [10.5, 10.5, 29.0], "elements": "Si O O O O O O Si O Si O O Si O Si Si O O O O O O O Si O Si Si Si O Si O O Si O Si O O O Si Si O O O O O O Si Si O O O O O O Si Si O O O O O Si Si O O O O Si O Si O Si Hf O O Hf O O Hf Hf Hf O O Hf O O Hf O O O O O O Hf Hf O O Hf O O O O O O O O Hf O O Hf O O Hf Hf O O Hf O O O O O O Hf O Hf O O O Hf O O O Hf Hf Hf Hf O O O O O Hf Hf O O O Ti B O B B O B O O O B O Ti O B O O O", "tags": "111010101010111010011001010101100011111010010110000111001101001101000001211112221112221121212212111211121112221221221211222121111212212121212222111111111111111111111", "positions_angstrom": [[4.133, 6.651, 11.875], [2.239, 1.767, 12.553], [6.798, 3.521, 12.841], [4.388, 4.452, 6.286], [2.421, 6.724, 11.44], [7.135, 4.186, 6.218], [0.601, 10.361, 13.997], [8.097, 5.47, 6.594], [2.714, 9.43, 11.882], [2.338, 1.19, 6.03], [6.591, 1.264, 10.022], [5.652, 2.505, 7.663], [5.904, 7.792, 9.77], [7.032, 6.672, 10.034], [5.314, 4.051, 12.776], [0.326, 8.301, 8.655], [6.514, 6.75, 14.586], [5.387, 7.601, 8.263], [7.51, 8.94, 7.196], [8.551, 10.106, 11.25], [0.505, 0.676, 10.892], [2.685, 3.723, 7.998], [7.8, 0.941, 7.787], [9.328, 4.21, 11.363], [9.202, 10.196, 5.641], [6.992, 10.459, 10.937], [0.176, 9.542, 5.972], [1.417, 5.348, 11.94], [9.549, 5.746, 5.893], [3.08, 2.669, 11.544], [0.044, 5.289, 11.086], [5.148, 8.707, 6.001], [6.307, 1.23, 8.435], [0.181, 9.492, 7.587], [1.831, 8.354, 11.13], [6.114, 0.098, 12.264], [9.565, 8.213, 9.704], [4.646, 7.663, 10.771], [7.346, 5.264, 9.31], [5.132, 10.328, 6.258], [4.921, 4.678, 14.225], [1.743, 5.409, 6.058], [5.978, 4.854, 8.499], [8.006, 4.353, 10.447], [0.517, 6.892, 7.865], [3.265, 2.098, 10.009], [3.592, 5.415, 17.113], [0.481, 6.482, 6.291], [0.49, 7.967, 5.505], [2.345, 2.781, 5.572], [3.814, 0.568, 5.712], [6.525, 9.223, 10.019], [1.693, 8.441, 9.536], [9.794, 2.673, 11.214], [2.765, 4.144, 6.428], [6.256, 7.944, 6.933], [4.937, 5.268, 11.71], [1.278, 5.639, 13.461], [8.501, 5.274, 8.169], [2.373, 4.149, 11.49], [6.557, 0.323, 5.595], [7.849, 10.387, 6.526], [4.972, 6.276, 14.604], [8.558, 7.757, 12.424], [1.267, 0.123, 5.4], [0.804, 2.561, 9.434], [5.297, 0.058, 7.883], [2.272, 2.344, 8.743], [1.971, 1.234, 7.613], [5.749, 4.013, 7.109], [7.004, 6.656, 6.314], [9.303, 8.647, 11.283], [9.805, 2.356, 23.066], [1.642, 0.567, 19.814], [7.229, 4.244, 19.823], [0.923, 5.889, 19.371], [9.144, 9.622, 18.72], [3.407, 4.104, 23.493], [1.964, 7.603, 21.971], [4.555, 5.853, 23.059], [0.85, 3.686, 16.558], [7.132, 9.483, 14.089], [4.697, 7.393, 18.887], [9.803, 5.855, 23.075], [5.805, 5.854, 21.474], [5.847, 0.603, 23.44], [2.499, 2.301, 19.353], [1.35, 9.411, 17.278], [8.655, 7.606, 23.502], [4.195, 7.098, 13.405], [8.658, 0.612, 23.501], [6.833, 0.451, 19.544], [8.656, 4.104, 23.496], [4.554, 9.35, 23.065], [2.862, 8.342, 18.374], [0.554, 9.348, 21.49], [4.278, 2.118, 18.661], [0.184, 9.314, 15.642], [-0.059, 4.418, 18.316], [0.598, 4.106, 23.439], [7.177, 7.613, 19.776], [1.348, 2.055, 17.726], [9.197, 3.644, 16.28], [3.082, 9.352, 21.677], [9.168, 1.857, 18.593], [0.991, 7.657, 14.737], [6.105, 5.874, 19.281], [8.334, 2.356, 21.677], [0.598, 0.605, 23.44], [7.22, 7.605, 21.968], [0.243, 2.654, 14.919], [3.406, 7.603, 23.492], [9.806, 9.354, 23.077], [8.452, 3.796, 18.269], [8.333, 9.357, 21.69], [3.079, 5.854, 21.676], [8.396, 7.801, 18.056], [0.561, 2.354, 21.484], [4.931, 4.842, 17.868], [5.943, 0.815, 16.394], [0.553, 5.858, 21.488], [3.085, 2.352, 21.683], [5.848, 4.11, 23.44], [4.988, 2.748, 17.048], [3.407, 0.601, 23.496], [5.733, 9.263, 19.351], [10.122, 7.057, 18.514], [9.531, 0.232, 16.502], [2.099, 4.184, 19.836], [7.221, 0.606, 21.973], [1.902, 7.67, 19.884], [8.332, 5.856, 21.687], [5.846, 7.6, 23.436], [0.127, 0.397, 18.433], [7.218, 4.106, 21.968], [7.652, 0.612, 17.735], [4.554, 2.353, 23.072], [0.374, 8.61, 11.814], [5.808, 2.36, 21.489], [8.938, 8.082, 15.693], [0.597, 7.606, 23.449], [5.808, 9.349, 21.483], [1.969, 4.103, 21.967], [1.97, 0.602, 21.969], [4.051, 1.783, 15.528], [2.455, 6.259, 17.875], [0.891, 5.503, 15.743], [7.895, 7.892, 14.218], [1.036, 6.316, 14.704], [8.35, 2.59, 14.337], [9.44, 2.896, 15.156], [6.079, 10.19, 13.568], [8.947, 4.412, 12.921], [4.983, 0.812, 15.416], [4.137, 6.461, 15.954], [4.519, 2.798, 12.212], [3.01, 3.99, 16.621], [8.028, 3.501, 13.41], [6.97, 2.718, 17.456], [1.395, 0.19, 12.471], [3.988, 9.869, 18.714], [0.194, 1.935, 10.493], [7.581, 5.872, 17.861], [4.992, 10.489, 14.301], [6.847, 9.147, 17.612]]}, "run_times": ["melt and quench of 2 cells with the learned potential PET-MAD, 64 runs (165 atoms): 2,406 to 5,073 s each on 4 vCPUs (AMD EPYC, Intel Xeon).", "r²SCAN relaxation, 128 runs (165 atoms): 118 to 1,093 s each on 16 vCPUs (AMD EPYC, Intel Xeon).", "HSE06 single point, 4 runs (165 atoms): 463 to 652 s each on 16 vCPUs (AMD EPYC, Intel Xeon)."]}